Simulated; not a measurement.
{"formula": "AgPdTe", "space_group": "P4/nmm", "property": "optical response and colour of a metal", "method": {"name": "r²SCAN", "program": "dft", "known_error": "In our tests on 21 metals, its reflectance near 633 nm missed the measured one by 4 percentage points in the median, but by 19 to 28 in copper, TiN and AuAl₂, and in an earlier test by 38 in VN."}, "notes": ["The spectrum is that of independent particles, without local fields or spin–orbit coupling. The free electrons' damping isn't calculated, but taken as 0.1 eV. The transitions between bands are smeared by 0.1 eV, and their lifetimes, which would smooth peaks and dips, are left out.", "A reflectance is a flat surface's at normal incidence, and the colour is that of its mirror reflection in daylight. They and ε are means over polarisations. The film is free-standing and has that mean ε, and the sunlight is AM1.5G. The sphere is far smaller than the wavelength, and a value for a range is a mean over photon energy. The dip is the lowest clear local minimum from 390 to 750 nm, and its place is only rough.", "r²SCAN puts the filled d bands of Ag too high, so any transitions from them begin too low, in a true metal by some tenths of an eV.", "The lowest plasmon is taken as the first energy at which ε₁ rises through zero with an ε₂ under 2, or under 5 if that zero is sharp. The strongest peak of energy loss can lie far higher."], "structure": {"origin_choice": 2, "cell": {"a": 4.409, "c": 6.372}, "sites": [["Ag", "2c", 0.25, 0.25, 0.289], ["Pd", "2a", 0.75, 0.25, 0], ["Te", "2c", 0.25, 0.25, 0.7345]], "relaxed_in": "r²SCAN", "starting_structure": "a calculated one from the Alexandria database"}, "values": {"unscreened_plasma_energy_of_free_electrons_eV": 4.5, "least_unscreened_plasma_energy_over_polarisations_eV": 4.34, "polarisation_of_plasmon_and_onset": "none, as they are those of the mean ε", "lowest_plasmon_eV": 1.71, "interband_onset_eV": null, "width_of_clear_window_above_plasmon_eV": 0.0, "reflectance_percent": {"450 nm": 46, "550 nm": 30, "633 nm": 19, "650 nm": 17}, "permittivity_at_633_nm": {"ε1": 5.5, "ε2": 2.6}, "dip_in_reflectance": {"wavelength_nm": 700, "reflectance_percent": 9}, "interband_ε2": {"0.5 eV": 20, "0.75 eV": 28, "1 eV": 18, "1.25 eV": 8.3, "1.5 eV": 4.1, "2 eV": 2.5, "3 eV": 13, "5 eV": 8.2}, "colour_CIELAB": {"L*": 61, "a*": -5, "b*": -19, "C*": 20}, "sunlight_absorbed_by_an_opaque_piece_percent": 51, "daylight_through_a_10_nm_film_percent": 56, "width_of_hyperbolic_range_eV": 0.0, "absorption_of_a_small_sphere_in_water_um2_per_um3": {"400 to 700 nm": 9.6, "700 to 1350 nm": 18}, "mean_interband_ε2_from_800_to_2500_nm": 16}, "ground_state": {"method": "r²SCAN", "program": "dft", "energy_above_hull_meV_per_atom": 62, "magnetic_order": "none"}, "notes_on_the_results": {"notes": ["The free electrons' plasma energy is 4.50 eV (4.6 across c and 4.3 along c). With the transitions between bands, the lowest plasmon lies at 1.71 eV, where the mean ε₁ rises through zero and ε₂, with the free electrons' part, is 1.8. By axis, the lowest plasmons are: 1.72 eV across c and 1.67 eV along c.", "Up to 8 eV, the mean ε₂ of the transitions between bands has local peaks of 29 at 0.8 eV, 16 at 2.8 eV and 9.0 at 5.2 eV. It is already over 1 at 0.3 eV, the lowest energy that is looked at, so no onset is given. It is over 1 at the plasmon, so no clear window, in which it would stay under 1, opens there.", "Between 0.5 and 5 eV, a small sphere of it in water absorbs with its most prominent peak at 1.62 eV, where its cross-section for each volume is 57 μm² per μm³ and ε is −3.2 + 2.7i for the polarisation that absorbs most. The sphere's plasmon needs ε₁ near −3.5 and a small ε₂.", "From 7.53 eV to 7.87 eV, ε₁ is negative for one polarisation and positive for another, and that is the widest of several such stretches. But to count as hyperbolic it has to be larger in size than ε₂ in both, and no such range is 0.05 eV wide. Within that stretch it comes nearest at 7.73 eV, where ε is −0.40 + 5.2i across c and 0.40 + 5.1i along c."]}, "run_times": {"this_property": ["r²SCAN single point with independent-particle optics (6 atoms, 490 k-points, 245-point k-mesh for the optics, 100 bands, k·p interpolation between the k-points): 40 s on 4 vCPUs (AMD EPYC)."]}}